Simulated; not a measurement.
{"formula": "KBi2CuS4", "space_group": "Cmc2_1", "property": "second-order optical susceptibility", "method": {"name": "r²SCAN perturbation theory to third order, for the electrons at low frequency with the ions held", "program": "The DFT code, with our own scripts for the figures over directions", "known_error": "In our tests on CdTe, ZnGeP₂, GaAs and ZnO, whose gaps in r²SCAN are under 1.5 eV, the largest entries were 1.2, 1.2, 1.35 and 3.2 times those measured with infrared light (ZnO's by Zu et al., arXiv:2304.14532), and a smaller entry was far rougher."}, "notes": ["The response has local fields but no excitons, and keeps r²SCAN's own gap, which is about 0.9 eV on its k-mesh, though a mesh can miss the band edges.", "d is half of χ⁽²⁾, in Voigt's notation with x, y and z along a, b and c. Symmetry, and Kleinman's at low frequency, gives the entries that aren't listed, and all change sign in the inverted crystal.", "A powder's d is Kurtz and Perry's root mean square over orientations, which ignores phase matching. The largest d is a size, without its sign.", "Copper's filled 3d levels lie too high in r²SCAN, which often makes the gap far too narrow, so the electrons' response may be several times too large.", "If spin–orbit coupling, which this response leaves out, makes the real gap narrower than r²SCAN's is without it, the electrons' response is probably larger, and if it closes or inverts the gap these values don't hold.", "Where a cation has a lone pair, as Pb, Bi and Sn can, r²SCAN can greatly overstate the polar distortion, as it did in PbTiO₃ and Sn₂P₂S₆.", "The tests that give the known error had no compound of Bi.", "The remaining notes are on the crystal's structure and ground state.", "The ground state's two gaps alone don't show whether spin–orbit coupling has inverted the bands.", "r²SCAN puts Cu's and Ag's filled d levels too high, so such a compound's gap is typically 0.6 to 1.1 eV too narrow, and can close.", "With spin–orbit coupling a gap in r²SCAN is usually too narrow, unless the bands are inverted, so it needn't be nearer the real one than the gap without."], "values": {"powder_d_pm_per_V": 50.7, "largest_d_with_pump_and_harmonic_polarised_alike_pm_per_V": 118, "light_polarised_for_that_d": "along c", "d_pm_per_V": {"d33": -118, "d32": -7.81, "d31": 5.91}, "refractive_indices_for_light_polarised": {"along a": 3.325, "along b": 2.947, "along c": 3.159}, "miller_ratio_pm_per_V": 0.072}, "structure": {"cell": {"a": 4.022, "b": 13.821, "c": 14.33}, "sites": [["K", "4a", 0, 0.1112, 0], ["Bi", "4a", 0, 0.3493, 0.2098], ["Bi", "4a", 0, 0.3817, 0.827], ["Cu", "4a", 0, 0.1486, 0.5262], ["S", "4a", 0, 0.0158, 0.78], ["S", "4a", 0, 0.2546, 0.373], ["S", "4a", 0, 0.2671, 0.6431], ["S", "4a", 0, 0.4289, 0.0065]], "relaxed_in": "r²SCAN", "starting_structure": "a measured one from the Crystallography Open Database"}, "ground_state": {"method": "r²SCAN", "program": "dft", "energy_above_hull_meV_per_atom": 1, "magnetic_order": "none"}, "notes_on_the_results": {"notes": ["Miller's ratio is the powder's d over the cube of the mean linear susceptibility. The run bounds its own numerical error at 0.54 pm/V in an entry of d."]}, "run_times": {"this_property": ["r²SCAN DFPT Raman tensors and χ⁽²⁾ with their ground state (16 atoms, 24 k-points, 648-point k-mesh for the density and further k-points of its own for the field's response): 32 min on 16 vCPUs (Intel Xeon)."]}}